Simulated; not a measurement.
{"formula": "Zr4FeIr", "space_group": "I422", "property": "magnetocrystalline anisotropy and orbital moments", "method": {"name": "r²SCAN with spin–orbit coupling, in the projected form, by second variation, summed by tetrahedra", "program": "dft", "known_error": "On 20 ferromagnetic metals in our tests, given their measured structures and orders, it had the measured easy direction for 16 and the anisotropy constant within a factor of two for 10, but another order can reverse its sign. r²SCAN has no unique form for spins that can tilt. On 60 random magnets with small cells, in the DFT code but with smearing, older PAW data and coarser k-meshes, the spin–orbit part in its multicollinear form, which we trust less, differed from the projected form's by a median of 21%, and had the other sign for 6. In the projected form, second variation came within 10% of self-consistent runs for 56 of the 58 of those that had both."}, "notes": ["In the calculated order, spins are opposed in all of the Fe–Fe pairs at 5.38 Å and in none at 5.77 Å. The real crystal's pattern can be another.", "With so heavy an element, second variation can be a third off a self-consistent result.", "The anisotropy is for 0 K, and includes the dipolar energy. We haven't tested the orbital moments against measurements.", "The remaining notes are on the crystal's structure and ground state.", "r²SCAN puts the magnetic metals Cr, Fe and Co too low in energy beside many of their compounds, so one that has been made can seem unstable, most of all where that element is among its competing phases.", "r²SCAN can give a metal moments that are too large, or that the real one lacks, and can choose the wrong order."], "structure": {"cell": {"a": 6.419, "c": 5.771}, "sites": [["Zr", "8j", 0.1772, 0.6772, 0.25], ["Fe", "2a", 0, 0, 0], ["Ir", "2b", 0, 0, 0.5]], "relaxed_in": "r²SCAN", "starting_structure": "a calculated one, made by putting other elements into a structure from the Materials Project or the Crystallography Open Database and relaxing it with the learned potential PET-OMat"}, "values": {"anisotropy_constant_MJ_per_m3": 1.29, "anisotropy_energy_meV_per_magnetic_atom": 0.96, "easy_axis": "c", "direction_is_clear_of_the_k_point_error": true, "orbital_moments_μB": {"spins along c": {"Fe": 0.017, "Ir": 0.0}, "spins along a": {"Fe": 0.054, "Ir": 0.003}}}, "ground_state": {"method": "r²SCAN", "program": "dft", "energy_above_hull_meV_per_atom": 75, "magnetic_order": "antiferromagnetic"}, "notes_on_the_results": {"notes": ["Spin–orbit coupling is added to the collinear state by second variation. In r²SCAN the spin moments within atomic spheres are Fe ±1.69 μB.", "The easy axis is c. Spins at right angles to it, along a, cost 0.96 meV per magnetic atom more, so K = 1.29 MJ/m³, to within about 0.15 from the k-points and how they are summed.", "In meV per magnetic atom, the energy along a less that along c is made of +1.18 from spin–orbit coupling in second variation with smearing, −0.22 from removing the smearing and +0.00 from the dipolar fields between the atoms (without a sample's shape). Half the change in each element's spin–orbit energy is Zr +0.25, Fe −0.19, Ir +1.02. That splits what two elements cause together equally between them, and would add up to the first part if second order were exact.", "Orbital moments are means over a site's atoms, projected on orthogonalised (Löwdin) atomic orbitals, in second variation, and positive where parallel to the atom's spin.", "The dipolar part is summed over the spin density of the run without spin–orbit coupling. It leaves out each atom's field on itself, taking an atom to be all the points that lie nearest to it.", "In its projected form, r²SCAN sees the spin density only along the direction that is being tested, so a tilt of the spins away from that direction has no exchange field.", "The finest k-mesh has 6,048 points. The directions' energies are summed on it by tetrahedra, which have no smearing but converge more slowly with the k-mesh. The density, the spin and orbital moments and the elements' shares have a Gaussian smearing of 0.1 eV. The PAW data and the cutoff, of 627 eV, are the defaults of the DFT code."]}, "run_times": {"this_property": ["r²SCAN single point (12 atoms, 224 k-points, spin-polarised): 48 s on 8 vCPUs (Intel Xeon).", "NumPy and SciPy, dipolar sum over the spin density: 6 s on 8 vCPUs (Intel Xeon).", "r²SCAN single point with force-theorem magnetic anisotropy, continued from the converged state, 2 runs (12 atoms, 224 k-points, spin-polarised): 6.7 min (1,792-point k-mesh for the non-self-consistent bands) and 11 min (6,048-point k-mesh for the non-self-consistent bands) on 8 vCPUs (Intel Xeon).", "Together these used 2.5 vCPU-hours."]}}